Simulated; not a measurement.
{"formula": "NdVO4", "space_group": "I4_1/amd", "property": "relaxed structure and ground state", "method": {"name": "optB88-vdW", "program": "VASP 6.6.1", "in_general": "The crystal is relaxed with density functional theory in VASP, a plane-wave PAW code, using optB88-vdW, a nonlocal van der Waals functional, with spin. DFT starts from a learned potential's guess (PET-MAD or PET-OMat) where that lies near the starting structure, and from the starting structure too where the guess goes far. A few collinear magnetic orders are tried wherever a moment survives, and the relaxation keeps the starting symmetry unless such an order lowers it. All this is at 0 K, for perfectly ordered crystals, without zero-point energy, spin–orbit coupling or a Hubbard U. VASP gives the energies, forces and stresses, and our own optimiser moves the atoms and the cell, with the stress corrected for the finite cutoff.", "caveats": ["Holding 4f in the core can leave false steps in formation energy against La and Lu, which keep it in the valence. We haven't measured them in optB88-vdW. A frozen 4f shell overstates the lanthanides' contraction. In our r²SCAN tests against measured cells, insulators' volumes were typically 2% too large with Pr or Nd and 1 to 2% too small with Dy to Tm, against 0.5% too large with Y, La or Lu.", "Our PAW files hold the 4f electrons of Nd in the core, as those of a trivalent ion, so its 4f moments and levels are left out unless a method treats that shell by name."]}, "notes": ["Nd is calculated as trivalent, with its 4f electrons held in the core, so their moment and levels are left out.", "Holding 4f in the core can leave false steps in formation energy against La and Lu, which keep it in the valence. We haven't measured them in optB88-vdW. A frozen 4f shell overstates the lanthanides' contraction. In our r²SCAN tests against measured cells, insulators' volumes were typically 2% too large with Pr or Nd and 1 to 2% too small with Dy to Tm, against 0.5% too large with Y, La or Lu."], "values": {"volume_Å3_per_atom": 14.65, "density_g_per_cm3": 4.89, "formation_energy_eV_per_atom": -3.255, "band_gap_eV": 2.91, "least_direct_gap_eV": 2.91, "magnetic_order_without_4f_moments": "none"}, "structure": {"origin_choice": 2, "cell": {"a": 7.376, "c": 6.464}, "sites": [["Nd", "4a", 0, 0.75, 0.125], ["V", "4b", 0, 0.25, 0.375], ["O", "16h", 0, 0.0698, 0.2058]], "relaxed_in": "optB88-vdW", "starting_structure": "a measured one from the Crystallography Open Database", "before_relaxation": {"space_group": "I4_1/amd", "origin_choice": 2, "cell": {"a": 7.33, "c": 6.43}, "sites": [["Nd", "4a", 0, 0.75, 0.125], ["V", "4b", 0, 0.25, 0.375], ["O", "16h", 0, 0.06, 0.225]]}}, "measured": ["Measured at an unlisted temperature: a = 7.330 Å and c = 6.430 Å (Milligan and Vernon, Journal of Physical Chemistry 56, 145, 1952; COD 1527827). The relaxed volume is 1.8% larger. In the measured cell, the relaxed fractional coordinates put every atom within 0.15 Å of its measured place."], "notes_on_the_results": {"notes": ["Relaxed NdVO₄: space group I4_1/amd, 12 atoms in the primitive cell, 14.65 Å³ per atom, 4.89 g/cm³", "Neighbours: Nd has 8 O (4 at 2.42 and 4 at 2.52 Å) [distorted NdO₈ triangular dodecahedron]. V has 4 O at 1.72 Å [VO₄ tetrahedron, angles 101 to 114°]. O has 1 V at 1.72 Å and 2 Nd at 2.42 and 2.52 Å. The shortest Nd–V distance is 3.23 Å.", "DFT ends in this structure both from the starting structure and from a learned potential's guess.", "Formation energy: −3.255 eV per atom, from double hcp Nd (space group P6_3/mmc), bcc V (space group Im-3m) and O₂ molecules.", "Magnetism: no moments survive from a start with parallel spins. Nd's 4f moment is left out, since its 4f electrons are held in the core.", "Band gap (optB88-vdW): 2.91 eV, direct, at Γ."]}, "run_times": {"this_calculation": ["The learned potential PET-OMat, first guess at the structure, which DFT may not use (12 atoms): 9 s on 4 vCPUs (AMD EPYC).", "VASP, optB88-vdW single point, 3 runs (12 atoms): from 43 s (3×3×3 k-mesh, spin-polarised, light settings) to 71 s (5×5×5 k-mesh) on 16 vCPUs (Intel Xeon), summing to 3.0 min.", "The learned potential PET-OMat, finite-difference Hessian to precondition DFT's relaxation, 2 runs (12 atoms): 8 to 10 s each on 4 vCPUs.", "VASP, optB88-vdW relaxation, 2 runs (12 atoms, 3×3×3 k-mesh): 81 s (3 steps) and 3.6 min (5 steps) on 16 vCPUs (Intel Xeon).", "VASP, optB88-vdW single point with band energies (12 atoms, 45 k-points, bands at 79 k-points): 2.5 min on 16 vCPUs (AMD EPYC).", "Together these used 2.8 vCPU-hours."]}}